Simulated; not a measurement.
{"formula": "K2Mg2Se2S", "space_group": "C2/m", "property": "Bader charges", "method": {"name": "r²SCAN+rVV10, with Bader's analysis of the density", "program": "our DFT code", "known_error": "In our tests on over 100 crystals, our DFT code's and VASP's mean charges of an element differed by 0.01 e in the median, and by about 0.3 e at most, in perchlorates, where our DFT code's match a calculation with all the electrons."}, "notes": ["A Bader charge is not an oxidation state: in a salt it's usually smaller, and in an alloy it also counts how the atoms share the space.", "Our own script averages the atoms' charges, and gives any maximum of the density on a bond between two like atoms of a non-metal or metalloid to those atoms.", "The remaining notes are on the crystal's structure and ground state.", "The gap in r²SCAN+rVV10 is typically 20 to 30% too narrow, by our tests."], "values": {"mean_charges_e": {"K": 0.82, "Mg": 1.65, "Se": -1.65, "S": -1.63}, "mean_basin_volumes_Å3": {"K": 22.4, "Mg": 6.5, "Se": 47.9, "S": 39.0}}, "structure": {"cell": {"a": 13.795, "b": 4.214, "c": 7.836, "beta": 122.32}, "sites": [["K", "4i", 0.4356, 0, 0.6634], ["Mg", "4i", 0.1891, 0, 0.0728], ["Se", "4i", 0.1901, 0, 0.7381], ["S", "2a", 0, 0, 0]], "relaxed_in": "r²SCAN+rVV10", "starting_structure": "a calculated one from the Alexandria database"}, "ground_state": {"method": "r²SCAN+rVV10", "program": "our DFT code", "energy_above_hull_meV_per_atom": 20, "magnetic_order": "none"}, "run_times": {"this_property": ["Our DFT code, r²SCAN+rVV10 single point with Bader charges (7 atoms, 225 k-points): 28 s on 4 vCPUs (Intel Xeon)."]}}